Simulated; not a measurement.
{"formula": "C4H12Cu2F4N2O4", "space_group": "C2/c", "property": "orbital make-up of the electronic states", "method": {"name": "r²SCAN+rVV10, with Löwdin's projections of the states", "program": "our DFT code", "known_error": "In our tests on 61 crystals, our DFT code and VASP agreed within 0.05 eV on a centre and 1 point on a share nine times in ten, but another choice of orbitals often changes a share by 10 to 60% of itself, and typically moves a centre by 0.1 eV, or by 0.3 for an early metal's d and 0.7 for a metal's p."}, "notes": ["Our DFT code projects the states on free atoms' orbitals, made orthogonal by Löwdin's method, and our own script averages over energy, so counts and shares are approximate.", "A shell's centre is the mean energy of the middle 80% of its filled states, over all its element's atoms, and its marks are the means around their 10% and 90% points. Its count includes its share of the bonds, so a formally empty shell has one too.", "What a shell has below the lowest energy that is counted, as in the 2s bands of N, O and F, is left out, so its count can be short.", "Energies are from the valence-band top, and states are counted down to −12 eV. A shell may have gaps between its marks, so its centre is a mean and needn't be a level. Weight in a distant band can pull a mark far out, and the centre too.", "The shares of the highest filled and the lowest empty state are means over any states that are degenerate with them. Those within 0.3 eV can differ, since a flatter band nearby can outweigh that state.", "The rest of the states lies in shells that aren't named, such as most elements' outer s, or in no orbital, as between the atoms. Most metals' empty p shells aren't projected on, so their neighbours' counts and shares take in part of that weight.", "The remaining notes are on the crystal's structure and ground state.", "r²SCAN binds monovalent Cu in oxides too weakly against divalent Cu and the metal, by about 0.1 eV for each Cu atom in our test against measurement. So it makes Cu₂O unstable against CuO and Cu, though the real one is stable.", "Without a U, the gap in r²SCAN+rVV10 of a compound with moments on an open d shell can be several times too narrow.", "r²SCAN+rVV10 can choose the wrong magnetic order, or give one to a crystal that really has none."], "values": {"filled_shells": {"N 2p": {"electrons_per_atom": 3.2, "centre_eV": -4.62, "lower_mark_eV": -8.5, "upper_mark_eV": -1.5}, "H 1s": {"electrons_per_atom": 0.4, "centre_eV": -7.43, "lower_mark_eV": -8.8, "upper_mark_eV": -4.4}, "Cu 3d": {"electrons_per_atom": 9.2, "centre_eV": -2.16, "lower_mark_eV": -4.9, "upper_mark_eV": -0.7}, "C 2p": {"electrons_per_atom": 2.4, "centre_eV": -5.67, "lower_mark_eV": -8.7, "upper_mark_eV": -2.2}, "O 2p": {"electrons_per_atom": 5.0, "centre_eV": -5.46, "lower_mark_eV": -8.7, "upper_mark_eV": -2.4}, "F 2p": {"electrons_per_atom": 5.7, "centre_eV": -4.02, "lower_mark_eV": -6.2, "upper_mark_eV": -2.3}}, "shares_within_0.3_eV_of_the_valence_band_top_percent": {"Cu 3d": 67, "N 2p": 12, "O 2p": 7, "F 2p": 3, "C 2p": 2, "H 1s": 1, "the rest": 7}, "shares_within_0.3_eV_of_the_conduction_band_bottom_percent": {"Cu 3d": 71, "O 2p": 13, "F 2p": 12, "the rest": 3}, "shares_of_the_highest_filled_state_percent": {"Cu 3d": 60, "N 2p": 15, "O 2p": 8, "C 2p": 4, "F 2p": 3, "H 1s": 2, "the rest": 8}, "shares_of_the_lowest_empty_state_percent": {"Cu 3d": 71, "O 2p": 12, "F 2p": 12, "H 1s": 1, "the rest": 4}}, "structure": {"cell": {"a": 20.537, "b": 7.503, "c": 6.484, "beta": 95.35}, "sites": [["N", "8f", 0.1848, 0.248, 0.42], ["H", "8f", 0.0408, 0.148, 0.5637], ["H", "8f", 0.0446, 0.3584, 0.5661], ["H", "8f", 0.1046, 0.1457, 0.8899], ["H", "8f", 0.1083, 0.3542, 0.8919], ["H", "8f", 0.1725, 0.0439, 0.6273], ["H", "8f", 0.2089, 0.4522, 0.228], ["Cu", "8f", 0.0804, 0.2506, 0.2339], ["C", "8f", 0.2073, 0.1359, 0.5702], ["C", "8f", 0.2275, 0.3617, 0.3501], ["O", "8f", 0.03, 0.255, 0.4777], ["O", "8f", 0.1223, 0.2475, 0.975], ["F", "8f", 0.0738, 0.0032, 0.7276], ["F", "8f", 0.0804, 0.4956, 0.7254]], "relaxed_in": "r²SCAN+rVV10", "starting_structure": "a measured one, of the deuterated compound, from the Crystallography Open Database"}, "ground_state": {"method": "r²SCAN+rVV10", "program": "our DFT code", "energy_above_hull_meV_per_atom": 156, "magnetic_order": "antiferromagnetic"}, "notes_on_the_results": {"notes": ["The remaining notes are on the crystal's structure and ground state.", "Its volume ends 8% smaller than in the measured structure from which it began. The calculation leaves out thermal and zero-point expansion."]}, "run_times": {"this_property": ["Our DFT code, r²SCAN+rVV10 single point with density of states (56 atoms, 4×4×4 k-mesh, 576-point k-mesh for the density of states, spin-polarised): 5.6 min on 16 vCPUs (AMD EPYC)."]}}